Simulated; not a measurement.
{"formula": "Ba2GdGaS5", "space_group": "P-1", "property": "Mössbauer parameters", "of": {"nucleus": "155Gd"}, "method": {"name": "r²SCAN+rVV10", "program": "dft", "known_error": "In our tests its isomer shifts missed 17 measured ones by 0.02 mm/s on average, of a range of 0.7."}, "notes": ["The parameters are for atoms at rest. Velocities are for the γ ray of 86.5 keV. The coupling is eQVzz, for the ground level's tabulated quadrupole moment Q of +1270 mb (Stone, IAEA, INDC(NDS)-0833, 2021).", "The isomer shift is against a source in SmPd₃, from the density at the nucleus by a straight line that is fitted to the measured shifts of 17 sites. Thirteen of those sites are in closely related silicides, and none is in an oxide. In our tests on three metals, Vzz was 0.4 to 1.6 times the measured one.", "Spin–orbit coupling is left out, which can move the gradients at and beside Gd. In our tests it moved some heavy elements' by next to nothing, and Bi's in Bi₂Se₃ by over half.", "The gradients are those of the magnetic state, whose order, uneven filling of the orbitals or slight distortion can give a site a gradient or an asymmetry that the structure's symmetry forbids.", "The remaining notes are on the crystal's structure and ground state.", "The gap in r²SCAN+rVV10 is typically 20 to 30% too narrow, by our tests.", "r²SCAN+rVV10 can choose the wrong magnetic order, or give one to a crystal that really has none."], "structure": {"cell": {"a": 7.049, "b": 8.428, "c": 9.091, "alpha": 103.73, "beta": 103.11, "gamma": 107.6}, "sites": [["Ba", "2i", 0.1311, 0.4757, 0.2898], ["Ba", "2i", 0.1671, 0.9921, 0.2976], ["Gd", "2i", 0.4961, 0.23, 0.9972], ["Ga", "2i", 0.304, 0.3707, 0.6871], ["S", "2i", -0.0059, 0.242, 0.4945], ["S", "2i", 0.2068, 0.911, 0.9468], ["S", "2i", 0.2122, 0.4066, 0.9217], ["S", "2i", 0.4809, 0.6459, 0.6876], ["S", "2i", 0.4879, 0.1903, 0.6843]], "relaxed_in": "r²SCAN+rVV10", "starting_structure": "a guess, made by putting other elements into another crystal's structure, and relaxing or resizing it with learned potentials"}, "values": {"sites": {"Gd": {"isomer_shift_mm_per_s": 0.49, "quadrupole_coupling_mm_per_s": 2.65, "Vzz_1e21_V_per_m2": 6.02, "asymmetry": 0.4, "Vzz_axis": "at 43° to its shortest bond (to S)"}}}, "ground_state": {"method": "r²SCAN+rVV10", "program": "dft", "energy_above_hull_meV_per_atom": 0, "magnetic_order": "antiferromagnetic"}, "notes_on_the_results": {"notes": ["No hyperfine field is given, since in our tests at Eu and Gd its contact part was 3 to 8 times the whole measured field."]}, "run_times": {"this_property": ["r²SCAN+rVV10 single point with electric field gradients (18 atoms, 96 k-points, spin-polarised): 1.8 min on 16 vCPUs (Intel Xeon)."]}}